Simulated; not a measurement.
{"formula": "CaBi2MnO6", "space_group": "R3", "property": "band gap", "method": {"name": "HSE06, without phonons or spin–orbit coupling, but for the values that name the coupling", "program": "dft", "known_error": "In our tests on 44 magnetic insulators of 3d metals, HSE06 missed the measured gap, mostly an edge of absorption, by 0.7 eV on average, and was usually too wide."}, "notes": ["Whether the gap is direct is judged in the zone of the magnetic cell, which is twice as large as the crystal's primitive cell and folds its bands.", "Excitations within a partly filled d shell can absorb light far below this gap.", "That is with the moments along c, and is only an estimate, since a magnet's band edges may be other states in the two methods.", "The remaining notes are on the crystal's structure and ground state.", "r²SCAN+U can choose the wrong magnetic order, or give one to a crystal that really has none."], "values": {"band_gap_eV": 2.84, "gap_type": "indirect", "least_direct_gap_eV": 2.92, "band_gap_with_spin_orbit_eV": 2.74, "sizes_of_the_largest_moments_within_atomic_spheres_μB": {"Mn": 2.65}}, "structure": {"cell": {"a": 5.716, "c": 14.227}, "sites": [["Ca", "3a", 0, 0, 0], ["Bi", "3a", 0, 0, 0.2208], ["Bi", "3a", 0, 0, 0.7238], ["Mn", "3a", 0, 0, 0.5131], ["O", "9b", 0.0482, 0.77, 0.5992], ["O", "9b", 0.0914, 0.3421, 0.1113]], "relaxed_in": "r²SCAN+U (U = 1.7 eV on Mn)", "starting_structure": "a calculated one from the Alexandria database"}, "ground_state": {"method": "r²SCAN+U", "program": "dft", "energy_above_hull_meV_per_atom": 68, "band_gap_eV": 1.98, "band_gap_with_spin_orbit_eV": 1.87, "magnetic_order": "antiferromagnetic"}, "notes_on_the_results": {"notes": ["The gap with spin–orbit coupling is HSE06's, less the 0.10 eV that the coupling takes from the gap in r²SCAN+U on this structure."]}, "run_times": {"this_property": ["HSE06 single point with band energies (20 atoms, 24 k-points, bands at 4 k-points, spin-polarised): 84 s on 16 vCPUs (AMD EPYC)."]}}